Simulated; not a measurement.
{"formula": "SmAsS", "space_group": "Pnma", "property": "electron–phonon coupling and superconductivity", "method": {"name": "An attempt at harmonic phonons and their coupling to the electrons by linear response in r²SCAN, without spin–orbit coupling", "program": "our DFT code", "known_error": "In our tests on 39 superconductors it gave 0.3 to 5.5 times the measured transition temperature, and typically 1.3 times, on 20 its λ was typically 1.5 times the value inferred from experiment, and a few metals that hardly superconduct, or don't, got transitions of up to 12 K, but no crystal in those tests has 4f moments."}, "notes": ["The remaining notes are on the crystal's structure and ground state.", "Sm is calculated as trivalent, with its 4f electrons held in the core, so their moment and levels are left out. Its PAW file is pslibrary's, regenerated with an added f projector that was set by agreement with VASP.", "Sm's empty 4f level may really lie below the conduction band, and narrow the gap."], "caution": "The crystal's structure or ground state is in some doubt; see the notes after the results.", "structure": {"cell": {"a": 17.316, "b": 3.872, "c": 3.919}, "sites": [["Sm", "4c", 0.1454, 0.25, 0.2666], ["As", "4c", 0.0016, 0.25, 0.7886], ["S", "4c", 0.3132, 0.25, 0.2641]], "relaxed_in": "r²SCAN", "starting_structure": "a measured one from the Crystallography Open Database"}, "values": {"electron_phonon_coupling_lambda": null, "superconducting_temperature_without_4f_moments_K": null}, "ground_state": {"method": "r²SCAN", "program": "our DFT code", "energy_above_hull_meV_per_atom": 0, "magnetic_order_without_4f_moments": "none"}, "notes_on_the_results": {"notes": ["No value is given. On its mesh of k-points, and without spin–orbit coupling, r²SCAN gives it a gap of about 0.7 eV, so the linear response wasn't started. The crystal may be a semiconductor, or a semimetal whose small pockets that mesh misses.", "The remaining notes are on the crystal's structure and ground state.", "The ground state's bands, in r²SCAN, touch or overlap only slightly, and that functional can close a real gap."]}, "run_times": {"this_property": ["Our DFT code, r²SCAN single point, 3 runs (12 atoms): from 15 s (32 k-points) to 26 s (192 k-points) on 4 vCPUs (Intel Xeon), summing to 65 s.", "Our DFT code, r²SCAN relaxation (12 atoms, 64 k-points, 7 steps): 24 s on 4 vCPUs (Intel Xeon).", "Our DFT code, r²SCAN relaxation (12 atoms, 160 k-points, 7 steps): 31 s on 16 vCPUs (Intel Xeon).", "Together these used 14 vCPU-minutes."]}}